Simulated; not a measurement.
{"material": "amorphous As₃₉Se₄₂S₁₉", "nominal_atomic_percent": {"As": 39.0, "S": 19.0, "Se": 42.0}, "how_its_cells_were_made": "A learned potential (a NEP) cooled 6 melts of about 100 atoms (starting temperature 1200 K) at 0.7 K/ps, under 0.3 GPa, and another, PET-MAD, annealed them. VASP, in r²SCAN+rVV10 without spin, then relaxed each glass's atoms and volume at 0 K. The melts were cooled under a load, which was chosen to bring six trial glasses near their measured densities. So fast a quench leaves more disorder than a real glass has, and the composition may really crystallise or unmix.", "cell": "Number 4 of 6. One cell's values scatter about the glass's.", "atoms_in_the_cell": {"As": 40, "S": 19, "Se": 43}, "structure": {"method": "A learned potential's quench, last relaxed in r²SCAN+rVV10 by our DFT code.", "cubic_cell_side_angstrom": 14.243, "positions_angstrom": {"As": [[10.1, 12.23, 2.57], [1.08, 10.77, 12.71], [12.8, 4.43, 2.5], [3.52, 5.68, 7.38], [0.77, 7.53, 13.12], [4.83, 2.55, 2.8], [2.5, 11.37, 4.27], [3.93, 9.2, 6.28], [8.86, 6.73, 11.45], [3.48, 6.71, 1.1], [7.09, 9.14, 10.87], [4.17, 2.36, 8.46], [12.65, 5.12, 13.28], [1.25, 6.62, 4.09], [10.65, 4.02, 5.48], [11.54, 8.98, 10.21], [0.13, 4.87, 7.57], [4.29, 11.28, 11.93], [1.02, 10.07, 10.34], [11.08, 12.74, 9.76], [8.19, 9.51, 3.14], [12.59, 11.61, 5.68], [0.79, 13.5, 0.71], [10.21, 0.04, 14.21], [10.69, 6.12, 8.34], [4.8, 6.62, 10.72], [0.02, 13.92, 7.78], [4.99, 12.66, 6.36], [1.36, 2.29, 10.71], [5.77, 4.82, 13.65], [13.48, 1.99, 7.28], [11.52, 2.76, 10.44], [0.04, 0.19, 4.02], [7.77, 0.47, 7.89], [8.5, 8.38, 0.09], [3.99, 13.95, 0.26], [12.27, 7.86, 4.67], [7.48, 1.89, 0.86], [6.12, 4.4, 5.15], [12.85, 1.73, 13.51]], "S": [[12.75, 1.07, 11.32], [9.94, 8.8, 1.81], [5.25, 4.38, 8.1], [8.94, 2.54, 5.22], [2.06, 4.04, 6.72], [2.15, 1.05, 0.38], [13.68, 5.25, 4.46], [11.44, 1.93, 8.28], [1.5, 7.92, 11.0], [7.88, 11.68, 2.47], [3.53, 2.89, 10.59], [13.2, 12.49, 3.66], [2.33, 8.47, 0.28], [4.31, 12.77, 4.19], [4.76, 2.62, 5.11], [2.42, 10.9, 6.5], [10.95, 7.66, 11.94], [9.55, 13.83, 11.09], [6.48, 0.98, 2.67]], "Se": [[3.64, 9.22, 3.86], [10.81, 13.17, 6.22], [10.08, 0.42, 2.37], [6.17, 4.58, 2.68], [14.22, 8.65, 3.51], [13.47, 9.35, 13.33], [9.87, 11.8, 7.9], [6.64, 8.37, 1.62], [10.46, 4.48, 3.15], [3.19, 10.93, 9.8], [5.97, 0.99, 9.39], [6.45, 11.48, 10.91], [4.5, 6.24, 5.27], [7.03, 13.76, 5.78], [3.41, 5.3, 13.37], [5.43, 8.25, 12.41], [9.44, 5.98, 6.29], [5.46, 2.43, 13.85], [2.67, 12.02, 1.04], [9.28, 1.75, 10.63], [12.9, 8.2, 7.03], [11.04, 3.32, 13.72], [0.09, 12.9, 12.66], [12.54, 1.48, 5.1], [11.05, 9.94, 4.88], [8.94, 6.01, 13.81], [9.73, 8.3, 8.75], [10.75, 11.98, 0.24], [10.43, 10.89, 11.18], [0.25, 4.35, 9.94], [7.96, 2.78, 7.19], [7.82, 14.16, 13.8], [1.51, 14.12, 5.88], [6.08, 7.84, 9.06], [9.25, 4.87, 9.91], [1.8, 5.33, 2.1], [1.77, 0.32, 9.28], [0.23, 3.56, 13.62], [6.37, 4.83, 11.33], [5.99, 10.46, 6.46], [3.98, 13.66, 12.1], [0.76, 7.27, 7.46], [12.58, 6.37, 1.09]]}}, "density": {"method": "The volume that VASP's r²SCAN+rVV10 gave after the learned potential's quench.", "known_error": "It was about 4% under the measured density in 32 chalcogenide glasses and films.", "g_per_cm3": 4.02}, "thermal_conductivity": {"method": "Calculated by the harmonic theory of Allen and Feldman, in r²SCAN+rVV10 without spin, by our plane-wave PAW DFT code. That relaxed the cell's atoms again at its volume, to 0.003 eV/Å, and found its force constants by perturbation theory, at 300 eV and Γ. They were interpolated to 4×4×4 wavevectors, with the long-ranged forces of the Born charges. A mode's diffusivity sums its couplings to the others by the heat flux, and we gave that sum's delta function a Gaussian's standard deviation of 0.44 meV, which is four spacings of the lower half of the modes. The modes have Bose–Einstein statistics, and the structure is frozen at every temperature. Anharmonicity, the long free paths of sound waves, any electrons' heat and a film's interfaces are left out.", "known_error": "It usually reads low, and it failed its check on changes. For about 35 chalcogenide glasses and films at room temperature, it gave a median of about 0.75 of the measured value, and 0.6 to 1.15 for eight in ten. Most bulk selenides read about 0.7, as did Ge₂Sb₂Te₅, the best-measured film, while one laboratory's films and two Te-rich glasses mostly read high. It followed the changes among bulk Ge–Ga–Se glasses, but among like tellurides it did worse than assuming none. Other temperatures are unchecked, and many such glasses soften or crystallise below 600 K.", "at_300_k_w_per_m_k": 0.134, "along_x_y_and_z_at_300_k_w_per_m_k": [0.12, 0.148, 0.134], "by_temperature_w_per_m_k": {"100 K": 0.119, "150 K": 0.127, "200 K": 0.131, "250 K": 0.133, "300 K": 0.134, "400 K": 0.135, "500 K": 0.136, "600 K": 0.136}}, "dielectric_response": {"method": "Perturbation theory in r²SCAN+rVV10 by our DFT code, on one shifted k-point, with the ions' part from the harmonic modes at Γ. One soft mode can dominate that part in a cell.", "known_error": "These weren't checked against measurements, and defect levels in a quenched cell's gap can inflate them. In 99 chalcogenide cells the electronic constant was a median 6% above that of a method in VASP, and the static one 9%.", "electronic_dielectric_constant": 7.48, "static_dielectric_constant": 10.7, "mean_born_charges_e": {"As": 1.82, "S": -1.38, "Se": -1.08}}, "run_times": ["r²SCAN+rVV10 relaxation, perturbation theory with a field and Allen–Feldman sums in our DFT code (102 atoms): 1,014 s on 16 vCPUs (AMD EPYC)."]}